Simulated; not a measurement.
{"formula": "Mg3CuZn2", "space_group": "Cmcm", "property": "relaxed structure and formation energy", "method": {"name": "r²SCAN", "program": "dft", "known_error": "On alloys and other crystals with few anions or none in our tests, it missed measured formation enthalpies by 0.05 eV per atom and volumes by 1.5% on average. Its competing phases and elements may have used any of our builds. Put on one zero, their energies agreed within 0.13 meV per atom in nine of ten, but about one magnetic run in fifty ended in another state."}, "notes": ["A learned potential took the relaxation's first steps, and DFT finished it. No distortion of lower symmetry was looked for, except any that an order of spins or orbitals brings, so the crystal may be unstable against one.", "The hull is built from a list of measured and predicted phases of these elements, in the same method. Most of those were relaxed by a learned potential and then loosely by DFT, which in a few left the potential's cell as it was.", "In our tests the cohesive energies of 22 transition metals missed by 0.4 eV per atom on average, and a compound carries its elements' errors in proportion.", "The states at the Fermi level are averaged over about 0.1 eV.", "A label such as Mg1 counts that element's sites, in the structure's order.", "The formation energy is relative to hcp Mg, fcc Cu and hcp Zn.", "Our list of phases has no other structure of this formula, so none was compared."], "structure": {"cell": {"a": 8.162, "b": 9.92, "c": 5.106}, "sites": [["Mg", "4c", 0, 0.0784, 0.25], ["Mg", "8g", 0.1729, 0.7696, 0.25], ["Cu", "4c", 0, 0.3362, 0.25], ["Zn", "8e", 0.3238, 0, 0]], "relaxed_in": "r²SCAN", "before_relaxation": {"source": "a calculated one from the Alexandria database", "space_group": "Cmcm", "cell": {"a": 8.28, "b": 10.02, "c": 5.137}, "sites": [["Mg", "4c", 0, 0.0765, 0.25], ["Mg", "8g", 0.1718, 0.77, 0.25], ["Cu", "4c", 0, 0.3341, 0.25], ["Zn", "8e", 0.321, 0, 0]]}}, "values": {"formation_energy_eV_per_atom": -0.06, "energy_above_hull_meV_per_atom": 92, "cohesive_energy_eV_per_atom": 2.05, "band_gap_eV": 0.0, "states_at_fermi_level_per_eV_per_atom": 0.28, "unenhanced_sommerfeld_coefficient_mJ_per_K2_per_mol_of_atoms": 0.67, "density_g_per_cm3": 4.29, "volume_Å3_per_atom": 17.23, "magnetic_order": "none", "dimensions_of_bonding": 3, "is_polar": false, "nearest_neighbours_Å": {"Cu–Zn": 2.52, "Mg–Cu": 2.56}, "neighbours": {"Mg1": "1 Cu at 2.56 Å, 10 Mg at 2.99 to 3.37 Å and 4 Zn at 3.04 Å", "Mg2": "3 Cu (1 at 2.75 and 2 at 3.10 Å), 7 Mg (3 at 2.82 to 2.87 and 4 at 3.27 to 3.37 Å) and 4 Zn (2 at 2.89 and 2 at 2.96 Å)", "Cu": "4 Zn at 2.52 Å and 7 Mg (1 at 2.56, 2 at 2.75 and 4 at 3.10 Å)", "Zn": "2 Cu at 2.52 Å, 3 Zn (2 at 2.55 and 1 at 2.88 Å) and 6 Mg (2 at 2.89, 2 at 2.96 and 2 at 3.04 Å)"}, "lowest_mixture_of_other_formulas": [{"formula": "Mg2CuZn3", "space_group": "R-3m", "share_of_atoms": 0.5, "formation_energy_eV_per_atom": -0.198, "structure_is_from": "Alexandria"}, {"formula": "MgCuZn", "space_group": "Imma", "share_of_atoms": 0.25, "formation_energy_eV_per_atom": -0.208, "structure_is_from": "the Materials Project"}, {"formula": "Mg", "share_of_atoms": 0.25}], "energy_above_that_mixture_meV_per_atom": 92}, "notes_on_the_results": {"notes": ["No lower state came from starting with parallel spins."]}, "run_times": {"relaxation_and_ground_state": ["The learned potential PET-MAD, first guess at the structure, which DFT may not use (12 atoms): 11 s on 4 vCPUs (AMD EPYC).", "r²SCAN single point, 4 runs (12 atoms): from 13 s (180 k-points, light settings) to 37 s (180 k-points, spin-polarised, light settings) on 4 vCPUs (Intel Xeon), summing to 99 s.", "r²SCAN single point (12 atoms, 448 k-points): 20 s on 16 vCPUs (Intel Xeon).", "r²SCAN relaxation, 2 runs (12 atoms, 5 steps): 11 s (192 k-points) and 27 s (448 k-points) on 16 vCPUs (Intel Xeon).", "r²SCAN single point with band energies (12 atoms, 200 k-points, bands at 185 k-points): 10 s on 16 vCPUs (Intel Xeon).", "Together these used 25 vCPU-minutes."]}}